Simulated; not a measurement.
{"formula": "CaAu6Al", "space_group": "P4/mmm", "property": "optical response and colour of a metal", "method": {"name": "r²SCAN", "program": "dft", "known_error": "In our tests on 21 metals, its reflectance near 633 nm missed the measured one by 4 percentage points in the median, but by 19 to 28 in copper, TiN and AuAl₂, and in an earlier test by 38 in VN."}, "notes": ["The spectrum is that of independent particles, without local fields or spin–orbit coupling. The free electrons' damping isn't calculated, but taken as 0.1 eV. The transitions between bands are smeared by 0.1 eV, and their lifetimes, which would smooth peaks and dips, are left out.", "A reflectance is a flat surface's at normal incidence, and the colour is that of its mirror reflection in daylight. They and ε are means over polarisations. The film is free-standing and has that mean ε, and the sunlight is AM1.5G. The sphere is far smaller than the wavelength, and a value for a range is a mean over photon energy.", "r²SCAN puts the filled d bands of Au too high, so any transitions from them begin too low, in a true metal by some tenths of an eV.", "The lowest plasmon is taken as the first energy at which ε₁ rises through zero with an ε₂ under 2, or under 5 if that zero is sharp."], "values": {"unscreened_plasma_energy_of_free_electrons_eV": 5.28, "least_unscreened_plasma_energy_over_polarisations_eV": 4.33, "polarisation_of_plasmon_and_onset": "across c", "lowest_plasmon_eV": null, "interband_onset_eV": null, "reflectance_percent": {"450 nm": 51, "550 nm": 68, "633 nm": 77, "650 nm": 77}, "permittivity_at_633_nm": {"ε1": -15, "ε2": 11}, "interband_ε2": {"0.5 eV": 76, "0.75 eV": 67, "1 eV": 59, "1.25 eV": 29, "1.5 eV": 19, "2 eV": 9.3, "3 eV": 7.5, "5 eV": 5.1}, "plasmonic_quality_−ε1/ε2_at_633_nm": 1.4, "colour_CIELAB": {"L*": 86, "a*": 1, "b*": 16, "C*": 16}, "sunlight_absorbed_by_an_opaque_piece_percent": 27, "daylight_through_a_10_nm_film_percent": 40, "width_of_hyperbolic_range_eV": 0.0, "absorption_of_a_small_sphere_in_water_um2_per_um3": {"400 to 700 nm": 28, "700 to 1350 nm": 3.0}, "mean_interband_ε2_from_800_to_2500_nm": 49}, "structure": {"cell": {"a": 4.007, "c": 10.033}, "sites": [["Ca", "1a", 0, 0, 0], ["Au", "2h", 0.5, 0.5, 0.1317], ["Au", "4i", 0, 0.5, 0.3348], ["Al", "1b", 0, 0, 0.5]], "relaxed_in": "r²SCAN", "starting_structure": "a calculated one from the Alexandria database"}, "ground_state": {"method": "r²SCAN", "program": "dft", "energy_above_hull_meV_per_atom": 63, "magnetic_order": "none"}, "notes_on_the_results": {"notes": ["The free electrons' plasma energy is 5.28 eV (5.7 across c and 4.3 along c). The plasmon is given for light polarised across c, where the crystal conducts best. That polarisation's ε₁ first rises through zero at 6.51 eV, but with an ε₂ of 3.5 that is too damped to count as a plasmon. With such a loss a zero counts only if its width is under a fifth of its energy, and this one's width is more than that energy. That polarisation has no plasmon up to 22 eV.", "For light polarised across c, the ε₂ of the transitions between bands is already over 1 at 0.3 eV, the lowest energy that is looked at, so no onset is given.", "At 633 nm, depending on the polarisation, it reflects 76% across c and 79% along c, a contrast of 3 points.", "The absorption of a small sphere of it in water has no strong, clear peak between 0.5 and 5 eV, but rises to 79 μm² per μm³ by 5 eV. The sphere's plasmon needs ε₁ near −3.5 and a small ε₂."]}, "run_times": {"this_property": ["r²SCAN single point with independent-particle optics (8 atoms, 384 k-points, 192-point k-mesh for the optics, 119 bands, k·p interpolation between the k-points): 61 s on 4 vCPUs (AMD EPYC)."]}}